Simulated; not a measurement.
{"formula": "LaAu11Zn", "space_group": "C2/m", "property": "orbital make-up of the electronic states", "method": {"name": "r²SCAN, with Löwdin's projections of the states", "program": "our DFT code", "known_error": "In our tests on 61 crystals, our DFT code and VASP agreed within 0.05 eV on a centre and 1 point on a share nine times in ten, but another choice of orbitals often changes a share by 10 to 60% of itself, and typically moves a centre by 0.1 eV, or by 0.3 for an early metal's d and 0.7 for a metal's p."}, "notes": ["Our DFT code projects the states on free atoms' orbitals, made orthogonal by Löwdin's method, and our own script averages over energy, so counts and shares are approximate.", "A shell's centre is the mean energy of the middle 80% of its filled states, over all its element's atoms, and its marks are the means around their 10% and 90% points. Its count includes its share of the bonds, so a formally empty shell has one too.", "In our tests against measurement (in arXiv:1505.05245 and arXiv:2007.11150), r²SCAN put the d states of Zn and Cd 1.6 to 3.2 eV too high.", "Energies are from the Fermi level, and states are counted down to −12 eV, or −17 for La 5d and Zn 3d. A shell may have gaps between its marks, so its centre is a mean and needn't be a level. Weight in a distant band can pull a mark far out, and the centre too.", "Densities of states are of both spins, and are converged to about 5%, except beside narrow peaks and in dips. Those at the Fermi level are averaged over about 0.1 eV, so beside a steep edge they take in its tail.", "The d shell of La is wide enough to take in part of the neighbours' states, so its weight in the filled states and at the Fermi level can be too high.", "The f shell of La is empty in the free atom, so its count is mixed in from other states, and its weight in the filled states and at the Fermi level depends much on the projection.", "These states are calculated without spin–orbit coupling, which would split Au 5d."], "caution": "Some of these results are doubtful; see the notes after them.", "structure": {"cell": {"a": 5.517, "b": 13.342, "c": 7.136, "beta": 110.36}, "sites": [["La", "2a", 0, 0, 0], ["Au", "2c", 0, 0, 0.5], ["Au", "4e", 0.25, 0.25, 0], ["Au", "8j", 0.0895, 0.3945, 0.2202], ["Au", "8j", 0.1684, 0.1715, 0.3506], ["Zn", "2d", 0, 0.5, 0.5]], "relaxed_in": "r²SCAN", "starting_structure": "a calculated one from the Alexandria database"}, "values": {"filled_shells": {"La 5d": {"electrons_per_atom": 2.1, "centre_eV": -3.5, "lower_mark_eV": -6.8, "upper_mark_eV": -0.4}, "La 4f": {"electrons_per_atom": 0.2, "centre_eV": -2.56, "lower_mark_eV": -5.7, "upper_mark_eV": -0.2}, "Au 5d": {"electrons_per_atom": 9.7, "centre_eV": -4.5, "lower_mark_eV": -6.4, "upper_mark_eV": -2.7}, "Zn 3d": {"electrons_per_atom": 10.0, "centre_eV": -7.76, "lower_mark_eV": -8.0, "upper_mark_eV": -6.5}}, "states_at_the_fermi_level_per_eV_per_atom": 0.27, "mean_states_per_eV_per_atom_in_ranges_from_the_fermi_level": {"−1.5 to 0 eV": 0.29, "−0.3 to 0 eV": 0.29, "0 to 0.3 eV": 0.29, "0 to 1.5 eV": 0.45}, "shares_at_the_fermi_level_percent": {"Au 5d": 23, "La 5d": 15, "La 4f": 3, "the rest": 60}, "states_at_the_fermi_level_per_eV_per_atom_of_its_element": {"La 5d": 0.52, "La 4f": 0.1, "Au 5d": 0.073, "Zn 3d": 0.007}}, "ground_state": {"method": "r²SCAN", "program": "our DFT code", "energy_above_hull_meV_per_atom": 16, "magnetic_order": "none"}, "notes_on_the_results": {"notes": ["Within 1.5 eV of the Fermi level the density of states, per eV and atom and averaged over about 0.1 eV, is highest (1.45) at the upper end of that range. Within 1.5 eV of the Fermi level it is lowest (0.25) at −0.60 eV.", "The rest of the states lies in shells that aren't named, such as most elements' outer s, or in no orbital, as between the atoms. At the Fermi level it is so large that the named shells are a poor description. Most metals' empty p shells aren't projected on, so their neighbours' counts and shares take in part of that weight."]}, "run_times": {"this_property": ["Our DFT code, r²SCAN single point with density of states (13 atoms, 384 k-points, 1,960-point k-mesh for the density of states): 1.8 min on 16 vCPUs (AMD EPYC)."]}}